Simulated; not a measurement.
{"formula": "Ba2MgZn4Sn3", "space_group": "P-4m2", "property": "plasma frequency and Fermi velocity", "method": {"name": "r²SCAN", "program": "The DFT code and BoltzTraP2 26.3.1", "known_error": "In our tests on 28 metals, its plasma frequencies missed the measured ones by 13% in the median and were mostly too high, most of all in the magnets Fe and FeSn, at 1.7 and 2.6 times the measured."}, "notes": ["BoltzTraP2 interpolated the bands from 3696 irreducible k-points. The sums over the Fermi surface are at 300 K, without spin–orbit coupling. The plasma frequency is Drude's, unscreened. All electrons are taken to have one mean free path λ, which isn't calculated. Correlations that make electrons heavier are left out."], "values": {"plasma_frequency_eV": 3.39, "rms_fermi_velocity_1e5_m_per_s": 6.08, "resistivity_times_mean_free_path_1e-16_ohm_m2": 28.2, "lowest_plasma_frequency_eV": 2.04, "highest_plasma_frequency_eV": 3.89, "resistivity_times_mean_free_path_along_best_axis_1e-16_ohm_m2": 21.8, "resistivity_times_mean_free_path_along_worst_axis_1e-16_ohm_m2": 68.6}, "structure": {"cell": {"a": 4.66, "c": 11.625}, "sites": [["Ba", "2g", 0, 0.5, 0.2616], ["Mg", "1a", 0, 0, 0], ["Zn", "1c", 0.5, 0.5, 0.5], ["Zn", "1d", 0, 0, 0.5], ["Zn", "2g", 0, 0.5, 0.8633], ["Sn", "1b", 0.5, 0.5, 0], ["Sn", "2g", 0, 0.5, 0.6289]], "relaxed_in": "r²SCAN", "starting_structure": "a calculated one from the Alexandria database"}, "ground_state": {"method": "r²SCAN", "program": "dft", "energy_above_hull_meV_per_atom": 53, "magnetic_order": "none"}, "notes_on_the_results": {"notes": ["The plasma frequency is 3.89 eV in the ab plane and 2.04 along c, with a root mean square of 3.39. On their own k-mesh, these sums have 0.30 states per eV and atom at the Fermi level.", "The resistivity times λ is 21.8 × 10⁻¹⁶ Ω m² in the ab plane and 68.6 along c, with a harmonic mean of 28.2."]}, "run_times": {"this_property": ["r²SCAN single point with band energies (10 atoms, 196 k-points, bands at 40 k-points): 41 s on 4 vCPUs (Intel Xeon).", "r²SCAN single point with band energies, 11 runs (10 atoms, 196 k-points): from 14 s (bands at 92 k-points) to 88 s (bands at 1,848 k-points) on 16 vCPUs (AMD EPYC), summing to 6.8 min.", "BoltzTraP2, band interpolation and Boltzmann transport, 5 runs (10 atoms, 4 bands): from 4 s (40 irreducible k-points) to 17 s (1,350 irreducible k-points) on 4 vCPUs (AMD EPYC), summing to 38 s.", "BoltzTraP2, band interpolation and Boltzmann transport (10 atoms, 4 bands, 3,696 irreducible k-points): 62 s on 32 vCPUs (AMD EPYC).", "Together these used 2.4 vCPU-hours."]}}